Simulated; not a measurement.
{"material": "Pm-3m TbMg(110) on Fm-3m PtSn₂(110)", "family": "joints between two conductors", "design": {"substrate": "PtSn2", "film": "TbMg", "fit": 1}, "method": "One abrupt interface between two stoichiometric slabs in vacuum, at 0 K, with the film strained to the substrate. Indices are on the axes of each space group's standard setting. Each crystal was relaxed beforehand in r²SCAN+rVV10 in VASP. The learned potential PET-MAD ranked its faces and endings, and with D3 chose the arrangement, and but for magnetic metals and some other magnets set the film's thinning and inner displacements and each slab's far face, which DFT holds as they are. r²SCAN+rVV10 in our DFT code (PAW, 480 eV, dipole correction) relaxed up to 6 Å on each side of the interface, and the same atoms of each slab alone, for up to three pairs of endings. The values are those of the pair with the highest work of separation less the cost of its two cuts, which is the potential's less what the bare slabs gain in DFT.", "check_against_measurements": {"summary": "The works were compared with published values for 30 pairs. The 6 pairs of solid elements, whose values rest on estimated surface energies, were 0.27 J/m² off (root mean square), but the 24 of a metal on a carbide, nitride or boride, mostly measured as liquid drops and then raised by 28% (the median by which the solid metals' calculated surface energies exceed their liquids' measured surface tensions), were 1.3 J/m² too high on average, and their differences hardly beat predicting none (1.15 against 1.26 J/m²). The work functions of 41 faces, nearly all of elements, were 0.31 eV off, and 0.11 eV too low on average. Works between other compounds, and the distance, are unchecked. About a fifth of the library was added after this comparison: most of its magnets, ordered alloys and semimetals, every crystal of over 24 atoms, and those with Pr, Nd or a noble gas.", "properties": {"work of separation": {"bar": "missed, with an error in a change of 1.18 J/m², against a bar of 0.45 and 1.44 for predicting no change", "least_change_taken_as_resolved": "1.45 J/m²"}, "contact potential": {"bar": "missed, with an error in a change of 0.41 eV, against a bar of 0.30 and 0.82 for predicting no change", "least_change_taken_as_resolved": "0.45 eV"}}}, "known_limit": "Where our DFT code holds a lanthanide's 4f shell in the core, it uses pslibrary's PAW files with an added f projector. That projector was set by agreement with VASP, so a repeat in VASP isn't wholly independent.", "warnings": ["The 4f electrons of Tb are held in the core, as for a trivalent atom, by pslibrary's PAW files with an added f projector that was set by agreement with VASP.", "Nothing tests how far the two crystals would react in time, or whether this interface could be grown. Other faces, endings or oxygen contents can give very different values."], "substrate": {"formula": "PtSn2", "space_group": "Fm-3m", "lattice_lengths_A": [6.455, 6.455, 6.455], "face": "(110)", "cells_in_the_ending": 1, "outer_planes_before_relaxing": "PtSn₂, PtSn₂ at 2.3 Å", "on_the_relaxed_bare_face": "each element's outermost atom lies at a depth of 0.0 Å for Sn and 0.3 Å for Pt", "bare_work_function_eV": 4.53}, "film": {"formula": "TbMg", "space_group": "Pm-3m", "lattice_lengths_A": [3.788, 3.788, 3.788], "face": "(110)", "cells_in_the_ending": 1, "outer_planes_before_relaxing": "TbMg, TbMg at 2.7 Å", "on_the_relaxed_bare_face": "each element's outermost atom lies at a depth of 0.0 Å for Mg and 0.3 Å for Tb", "note": "The lattice lengths are the unstrained crystal's, and the bare levels the strained film's.", "bare_work_function_eV": 3.74}, "fit": "3 cells of TbMg(110) on 2 of PtSn₂(110), with [1-11] along [001], in 58.9 Å² and 66 atoms; the film is strained by −1.6% and −1.6% in the plane and +0.8% along its normal", "values": {"work_of_separation_J_per_m2": 2.27, "shortest_distance_across_A": 2.78, "contact_potential_eV": -0.79}, "standard_errors": {}, "definitions": {"work_of_separation_J_per_m2": "The energy to part the interface into two relaxed slabs, with the film still strained.", "shortest_distance_across_A": "The shortest distance between an atom of the substrate and one of the film.", "contact_potential_eV": "The film's work function less the substrate's, on the bare faces that join."}, "search": ["the learned potential PET-MAD, with D3's dispersion, relaxed 32 placings, and has a work of separation of 2.37 J/m² for this one", "PtSn₂ ends, before relaxing and in one cell of its face, in PtSn₂, PtSn₂ at 2.3 Å", "TbMg ends, before relaxing and in one cell of its face, in TbMg, TbMg at 2.7 Å", "the potential has no spin, and was given Y in place of Tb"], "other_endings": [], "bonding": "shortest distance across 2.78 Å (Mg–Pt, the film's atom first); contacts within 1.17 times their covalent radii and 0.7 Å of both atoms' shortest: Mg–Pt 3.4 per nm² at 2.78–2.82 Å, Mg–Sn 6.8 per nm² at 2.95–3.04 Å, Tb–Sn 6.8 per nm² at 3.03–3.06 Å, Tb–Pt 6.8 per nm² at 3.06–3.46 Å", "structure": {"cell_A": [[0.0, 6.455, 0.0], [-9.129, 0.0, 0.0], [0.0, 0.0, 38.4]], "symbols": "Pt Sn Sn Pt Sn Sn Pt Sn Sn Pt Sn Sn Pt Sn Sn Pt Sn Sn Pt Sn Sn Pt Sn Sn Pt Sn Sn Pt Sn Sn Pt Sn Sn Pt Sn Sn Tb Mg Tb Mg Tb Mg Tb Mg Tb Mg Tb Mg Tb Mg Tb Mg Tb Mg Tb Mg Tb Mg Tb Mg Tb Mg Tb Mg Tb Mg", "substrate_atoms": 36, "positions_from_the_learned_potential_A": [[-2.29, 3.23, 7.08], [-4.57, 4.87, 6.82], [-4.57, 1.59, 6.81], [-4.56, 0.0, 9.25], [-2.28, 1.59, 9.17], [-2.28, 4.87, 9.17], [-2.28, 3.23, 11.47], [-4.56, 4.84, 11.47], [-4.56, 1.61, 11.47], [-4.56, 0.0, 13.75], [-2.28, 1.61, 13.75], [-2.28, 4.84, 13.75], [-2.28, 3.22, 15.98], [-4.56, 4.82, 16.05], [-4.58, 1.57, 16.04], [-4.61, 6.32, 18.35], [-2.39, 1.5, 18.23], [-2.16, 4.76, 18.27], [-6.85, 3.23, 7.08], [-0.0, 4.87, 6.82], [-0.0, 1.59, 6.81], [-0.0, 0.0, 9.25], [-6.85, 1.59, 9.17], [-6.85, 4.87, 9.17], [-6.85, 3.23, 11.47], [0.0, 4.84, 11.47], [0.0, 1.61, 11.47], [0.0, 0.0, 13.75], [-6.85, 1.61, 13.75], [-6.85, 4.84, 13.75], [-6.85, 3.23, 16.03], [-9.12, 4.88, 16.04], [-9.13, 1.63, 16.02], [-9.09, 0.08, 18.3], [-6.81, 1.69, 18.33], [-6.91, 4.76, 18.35], [-3.87, 4.44, 31.43], [-3.87, 1.22, 31.59], [-2.35, 0.14, 28.89], [-5.39, 5.52, 28.8], [-3.87, 4.44, 26.15], [-3.87, 1.21, 26.15], [-2.35, 0.17, 23.45], [-5.37, 5.48, 23.49], [-3.97, 4.53, 20.72], [-3.96, 1.27, 20.73], [-6.92, 0.14, 31.43], [-6.92, 3.37, 31.59], [-5.39, 2.29, 28.89], [-8.43, 1.22, 28.8], [-6.91, 0.14, 26.15], [-6.91, 3.37, 26.15], [-5.36, 2.26, 23.51], [-8.45, 1.26, 23.42], [-6.94, 0.04, 20.85], [-6.85, 3.26, 20.98], [-0.83, 2.29, 31.43], [-0.83, 5.52, 31.59], [-8.44, 4.44, 28.89], [-2.35, 3.37, 28.8], [-0.83, 2.29, 26.15], [-0.83, 5.52, 26.15], [-8.44, 4.45, 23.5], [-2.33, 3.39, 23.37], [-0.73, 2.36, 20.61], [-0.83, 5.6, 20.79]], "relaxed_positions_A": [[-2.29, 3.23, 7.08], [-4.57, 4.87, 6.82], [-4.57, 1.59, 6.81], [-4.56, 0.0, 9.25], [-2.28, 1.59, 9.17], [-2.28, 4.87, 9.17], [-2.28, 3.23, 11.47], [-4.56, 4.84, 11.47], [-4.56, 1.61, 11.47], [-4.56, 0.0, 13.75], [-2.28, 1.61, 13.75], [-2.28, 4.84, 13.75], [-2.28, 3.22, 15.98], [-4.57, 4.83, 16.05], [-4.58, 1.56, 16.06], [-4.61, 6.32, 18.35], [-2.39, 1.53, 18.27], [-2.15, 4.8, 18.28], [-6.85, 3.23, 7.08], [-0.0, 4.87, 6.82], [-0.0, 1.59, 6.81], [-0.0, 0.0, 9.25], [-6.85, 1.59, 9.17], [-6.85, 4.87, 9.17], [-6.85, 3.23, 11.47], [0.0, 4.84, 11.47], [0.0, 1.61, 11.47], [0.0, 0.0, 13.75], [-6.85, 1.61, 13.75], [-6.85, 4.84, 13.75], [-6.85, 3.23, 16.01], [-9.11, 4.9, 16.06], [-9.12, 1.63, 16.04], [-9.08, 0.11, 18.32], [-6.82, 1.69, 18.36], [-6.89, 4.78, 18.37], [-3.87, 4.45, 31.43], [-3.87, 1.22, 31.6], [-2.35, 0.14, 28.9], [-5.39, 5.52, 28.8], [-3.87, 4.45, 26.16], [-3.87, 1.22, 26.16], [-2.35, 0.17, 23.46], [-5.38, 5.48, 23.51], [-3.95, 4.52, 20.74], [-3.97, 1.23, 20.74], [-6.92, 0.14, 31.43], [-6.92, 3.37, 31.6], [-5.39, 2.29, 28.9], [-8.43, 1.22, 28.8], [-6.91, 0.14, 26.16], [-6.91, 3.37, 26.16], [-5.37, 2.25, 23.54], [-8.45, 1.24, 23.46], [-6.93, 0.04, 20.9], [-6.87, 3.27, 20.96], [-0.83, 2.29, 31.43], [-0.83, 5.52, 31.6], [-8.44, 4.45, 28.9], [-2.35, 3.37, 28.8], [-0.83, 2.29, 26.16], [-0.83, 5.52, 26.16], [-8.44, 4.45, 23.53], [-2.35, 3.39, 23.42], [-0.77, 2.33, 20.7], [-0.81, 5.59, 20.79]], "largest_force_eV_per_A": 0.019}, "run_times": ["structure search with the learned potential PET-MAD and D3 (66 atoms): 122 s on 16 vCPUs (AMD EPYC).", "r²SCAN+rVV10 relaxation of a slab in our DFT code, 3 runs (30 to 66 atoms): 37 to 183 s each on 16 vCPUs (AMD EPYC).", "r²SCAN+rVV10 single point of a slab in our DFT code, 3 runs (30 to 66 atoms): 43 to 126 s each on 16 vCPUs (AMD EPYC)."]}